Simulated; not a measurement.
{"formula": "SrPtZnAl", "space_group": "R3m", "property": "relaxed structure and formation energy", "method": {"name": "r²SCAN", "program": "our DFT code", "known_error": "On alloys and other crystals with few anions or none in our tests, it missed measured formation enthalpies by 0.05 eV per atom and volumes by 1.5% on average. Its competing phases and elements may have used any of our builds. Put on one zero, their energies agreed within 0.13 meV per atom in nine of ten, but about one magnetic run in fifty ended in another state."}, "notes": ["A learned potential took the relaxation's first steps, and DFT finished it. No distortion of lower symmetry was looked for, except any that an order of spins or orbitals brings, so the crystal may be unstable against one.", "The values with spin–orbit coupling rest on a further run, with no atom moved. All the others leave it out. In our tests on six compounds, our DFT code and VASP differed by 0.01 eV per atom on average in the coupling's effect on the formation energy.", "The hull is built from a list of measured and predicted phases of these elements, in the same method. Most of those were relaxed by a learned potential and then loosely by DFT, which in a few left the potential's cell as it was.", "In our tests the cohesive energies of 22 transition metals missed by 0.4 eV per atom on average, and a compound carries its elements' errors in proportion.", "The states at the Fermi level are averaged over about 0.1 eV.", "The formation energy is relative to fcc Sr (ferromagnetic in r²SCAN, unlike the real metal; the moments lower that metal by about 8 meV per Sr atom), fcc Pt, hcp Zn and fcc Al.", "Our list of phases has no other structure of this formula, so none was compared."], "values": {"formation_energy_eV_per_atom": -0.765, "energy_above_hull_meV_per_atom": 7, "cohesive_energy_eV_per_atom": 3.9, "band_gap_eV": 0.0, "states_at_fermi_level_per_eV_per_atom": 0.36, "unenhanced_sommerfeld_coefficient_mJ_per_K2_per_mol_of_atoms": 0.85, "density_g_per_cm3": 6.83, "volume_Å3_per_atom": 22.78, "magnetic_order": "none", "formation_energy_with_spin_orbit_eV_per_atom": -0.755, "band_gap_with_spin_orbit_eV": 0.0, "states_at_fermi_level_with_spin_orbit_per_eV_per_atom": 0.37, "dimensions_of_bonding": 3, "is_polar": true, "nearest_neighbours_Å": {"Pt–Al": 2.53, "Zn–Al": 2.62, "Sr–Pt": 3.14}, "neighbours": {"Sr": "4 Pt (1 at 3.14 and 3 at 3.46 Å), 4 Zn (1 at 3.15 and 3 at 3.45 Å) and 3 Al at 3.51 Å", "Pt": "3 Al at 2.53 Å, 3 Zn at 2.64 Å and 4 Sr (1 at 3.14 and 3 at 3.46 Å)", "Zn": "3 Al at 2.62 Å, 3 Pt at 2.64 Å and 4 Sr (1 at 3.15 and 3 at 3.45 Å)", "Al": "3 Pt at 2.53 Å, 3 Zn at 2.62 Å and 3 Sr at 3.51 Å"}, "lowest_mixture_of_other_formulas": [{"formula": "SrPtAl", "space_group": "P4/nmm", "share_of_atoms": 0.45, "formation_energy_eV_per_atom": -0.947, "structure_is_from": "Alexandria"}, {"formula": "SrZn5", "space_group": "Pnma", "share_of_atoms": 0.3, "formation_energy_eV_per_atom": -0.26, "structure_is_from": "the Materials Project"}, {"formula": "SrPt2Al2", "space_group": "I4/mmm", "share_of_atoms": 0.25, "formation_energy_eV_per_atom": -1.071, "structure_is_from": "OQMD"}], "energy_above_that_mixture_meV_per_atom": 7}, "structure": {"cell": {"a": 4.373, "c": 16.51}, "sites": [["Sr", "3a", 0, 0, 0], ["Pt", "3a", 0, 0, 0.1901], ["Zn", "3a", 0, 0, 0.8093], ["Al", "3a", 0, 0, 0.5186]], "relaxed_in": "r²SCAN", "before_relaxation": {"source": "a calculated one from the Alexandria database", "space_group": "R3m", "cell": {"a": 4.39, "c": 16.658}, "sites": [["Sr", "3a", 0, 0, 0], ["Pt", "3a", 0, 0, 0.1913], ["Zn", "3a", 0, 0, 0.8052], ["Al", "3a", 0, 0, 0.5215]]}}, "notes_on_the_results": {"notes": ["No lower state came from starting with parallel spins."]}, "run_times": {"relaxation_and_ground_state": ["The learned potential PET-MAD, first guess at the structure, which DFT may not use (4 atoms): 9 s on 4 vCPUs (Intel Xeon).", "Our DFT code, r²SCAN single point, 4 runs (4 atoms): from 6 s (320 k-points, light settings) to 11 s (320 k-points, spin-polarised, light settings) on 4 vCPUs (AMD EPYC), summing to 33 s.", "Our DFT code, r²SCAN relaxation (4 atoms, 500 k-points, 6 steps): 13 s on 4 vCPUs (AMD EPYC).", "Our DFT code, r²SCAN relaxation (4 atoms, 2,560 k-points, 5 steps): 15 s on 16 vCPUs (AMD EPYC).", "Our DFT code, r²SCAN single point with band energies (4 atoms, 675 k-points, bands at 264 k-points): 21 s on 4 vCPUs (AMD EPYC).", "Our DFT code, r²SCAN single point with density of states (4 atoms, 1,568 k-points): 26 s on 4 vCPUs (AMD EPYC).", "Our DFT code, r²SCAN+SOC single point with density of states (4 atoms, 1,568 k-points): 23 s on 16 vCPUs (AMD EPYC).", "Together these used 17 vCPU-minutes."]}}